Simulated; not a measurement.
{"formula": "Sr2YNi2GaO7", "space_group": "Ima2", "property": "magnetic ordering temperature, exchange couplings and magnons", "method": {"name": "r²SCAN linear response, with a classical Monte Carlo", "program": "The DFT code and UppASD 6.0.2"}, "notes": ["The spins are turned slightly, with all the electrons free to relax, and the energy is mapped on E = −Σ J e·e over pairs of unit vectors, so a positive J favours parallel spins.", "The magnons are from linear spin-wave theory without anisotropy.", "The response leaves out the U with which the crystal was relaxed.", "The Curie–Weiss temperature is much rougher than an ordering temperature, and can have the wrong sign where couplings compete.", "A coupling's neighbours are the number of such pairs that an atom of its first site has, on average.", "With the same couplings, quantum spins S would have mean-field and Curie–Weiss temperatures (S + 1)/S times as large as these classical ones.", "The remaining notes are on the crystal's structure and ground state.", "In our tests on oxides of divalent Mn or Ni, the gap in r²SCAN with a U was mostly too narrow, by up to 1.8 eV.", "r²SCAN+U can choose the wrong magnetic order, or give one to a crystal that really has none."], "structure": {"cell": {"a": 22.083, "b": 5.6, "c": 5.491}, "sites": [["Sr", "8c", 0.1491, 0.0169, 0], ["Y", "4a", 0, 0, -0.0008], ["Ni", "8c", 0.0817, 0.5005, 0.0039], ["Ga", "4b", 0.25, 0.5736, 0.9658], ["O", "4b", 0.25, 0.631, 0.6278], ["O", "8c", 0.0631, 0.2335, 0.2385], ["O", "8c", 0.0682, 0.7666, 0.7716], ["O", "8c", 0.1753, 0.0515, 0.5304]], "relaxed_in": "r²SCAN+U (U = 2.4 eV on Ni)", "starting_structure": "a calculated one from the Materials Project"}, "values": {"neel_temperature_K": 124, "mean_field_temperature_K": 196, "curie_weiss_temperature_K": -270, "model_keeps_the_order": true, "magnon_bandwidth_meV": 55, "fastest_magnon_speed_km_per_s": 20, "mean_spins_with_what_they_induce_μB": {"Ni": 1.88}, "chief_couplings": [{"pair": "Ni–Ni", "distance_Å": 3.61, "neighbours": 1, "spins": "opposed", "J_meV": -11.2}, {"pair": "Ni–Ni", "distance_Å": 3.92, "neighbours": 4, "spins": "opposed", "J_meV": -11.1}, {"pair": "Ni–Ni", "distance_Å": 5.33, "neighbours": 4, "spins": "parallel", "J_meV": -1.4}, {"pair": "Ni–Ni", "distance_Å": 7.43, "neighbours": 1, "spins": "opposed", "J_meV": -3.6}, {"pair": "Ni–Ni", "distance_Å": 7.84, "neighbours": 4, "spins": "parallel", "J_meV": -0.6}]}, "ground_state": {"method": "r²SCAN+U", "program": "dft", "energy_above_hull_meV_per_atom": 51, "magnetic_order": "antiferromagnetic"}, "notes_on_the_results": {"notes": ["In this calculation it is an insulator.", "All of one atom's couplings add up to: Ni +50.6 meV. In such a sum each counts as positive where it favours this order. The model fades them out between 7 and 14 Å, and each sum is of the faded ones, though the chief couplings are given whole. In the model, parallel spins lie 60 meV per spin above this order, with the structure held.", "In the model this order is stable against every small turn, so no spiral, canting or other order lies lower.", "The response is on a k-mesh of 36 points, with a smearing of 0.05 eV.", "For Cr, Mn, Fe and Ni, r²SCAN's couplings are usually too strong (judging by Alaei et al., arXiv:2504.15764). Classical spins order too low, which partly hides that in the temperature."]}, "run_times": {"this_property": ["r²SCAN single point (52 atoms, 24 k-points, spin-polarised, light settings): 29 s on 16 vCPUs (AMD EPYC).", "r²SCAN single point with exchange couplings (52 atoms, 36 k-points, spin-polarised): 14 min on 16 vCPUs (Intel Xeon).", "UppASD, classical Heisenberg Monte Carlo temperature scan with the model's ground state and spin waves (8 spins and 512 couplings per cell, supercells of some thousands of spins): 3.0 min on 2 vCPUs (AMD EPYC).", "Together these used 4.1 vCPU-hours."]}}